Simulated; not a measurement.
{"material": "amorphous SiO₂/largely crystalline HfO₂ with an oxide layer of 75% Ca and 25% La", "family": "dipole layers between amorphous silica and largely crystalline hafnia", "design": {"dopant": "La", "codopant": "Ca", "share": 75}, "added_cations_1e14_per_cm2": {"Ca": 5.44, "La": 1.81}, "method": "Learned potentials made this structure. NEP89 quenched the two films, and PET-MAD relaxed them, and then, with every mass set to 25 u, melted the middle of the stack at 5000 K, held it at 3200 K for 4.5 ps, cooled it to 1400 K in 9 ps and then to 100 K, and relaxed it. r²SCAN at 500 eV (PAW, Γ point, dipole correction) then relaxed it for up to 12 steps, towards 0.12 eV/Å. Atoms tagged 0 stayed where the potentials put them, and those tagged 2 moved as one body. The undoped stacks' and crystalline oxides' values were calculated beforehand in the DFT code, with the same PAW files. A threshold shift is the vacuum step of a blank, which is the same stack with a layer of HfO₂, less this stack's.", "check_against_measurements": "This method missed its check: for six elements, differences between mean shifts were 0.32 V off, where 0.25 was allowed and predicting no change gives 0.44. That supports a large change's direction, and not its size. The other quantities are unchecked. No measured shift was compared for Ca.", "limits": "There is no silicon channel, gate metal or fixed charge, and the layer was put at the interface by hand. The potentials have no explicit long-range electrostatics. PET-MAD's energies favour large dipoles more than r²SCAN's do, so it probably exaggerates differences between layers. The slab's free faces can set its gap. The melt's height is fixed by an assumed volume for each oxide, which the added thickness mostly repeats.", "note": "This is one small glass. Its step scatters from glass to glass by 0.6 to 1.2 V, depending on the layer, so only the mean of many is a prediction. A state's shares are as the DFT code divides it among the atoms, and another division would give other shares.", "zero_of_the_shifts": "The blank only adds HfO₂ to HfO₂, which should shift nothing, yet its vacuum step lies 0.26 ± 0.05 V from that of the stack with no layer, for an unknown cause. So the zero of these shifts is unsure by about that much, and those from the blank were mostly more negative than the measured ones.", "threshold_shift_of_all_cells_V": {"mean": -0.811, "standard_error": 0.077, "cells": 128, "mean_from_the_stack_with_no_layer": -0.547}, "r2SCAN": {"vacuum_step_hafnia_less_silica_eV": -1.354, "slab_gap_eV": 4.202, "highest_filled_state_shares": {"Si": 0.04, "O": 0.95, "Hf": 0.0, "Ca": 0.02, "La": 0.0}, "lowest_empty_state_shares": {"Si": 0.0, "O": 0.39, "Hf": 0.61, "Ca": 0.0, "La": 0.0}, "threshold_shift_V": -0.262, "largest_force_left_eV_per_angstrom": 0.606, "dopants": {"Ca": {"effective_coordination_number": 5.16, "oxygen_bond_angstrom": 2.375, "share_of_its_oxygens_on_Si": 0.46, "share_of_its_oxygens_on_Hf": 0.58}, "La": {"effective_coordination_number": 6.84, "oxygen_bond_angstrom": 2.501, "share_of_its_oxygens_on_Si": 0.33, "share_of_its_oxygens_on_Hf": 0.73}}, "Si_O_Si_bridges": 43, "oxygens_on_one_Si": 10, "O_O_bonds": 0}, "structure_from_the_learned_potentials": {"cell_angstrom": [10.5, 10.5, 28.0], "elements": "Si O Si O O O O O O Si O O O O Si Si O Si O Si O O O O Si O Si Si O O Si O O Si Si Si O O O Si O Si O O O Si Si Si Si O O O O O O O O O O O Si Si O O Si O O Si O O O O Hf O O O O O O O O O O O Hf Hf Hf O Hf O O O O O Hf Hf O O Hf O Hf O O O Hf O O O O Hf Hf O O Hf O O O O Hf Hf O O Hf Hf O O Hf O O Hf O O O Hf Hf O O O Hf O Hf O Hf O O O O Ca O Ca La Ca O O Ca Ca Ca O La O O", "tags": "11101010110010101110000110000110000010011010110111100110111000100001110011112122211211121222111221212222121122212221211121121112211112211221222211111111111111111", "positions_angstrom": [[6.635, 9.443, 13.724], [10.33, 0.752, 9.901], [2.793, 8.046, 11.707], [9.895, 1.526, 5.94], [6.077, 2.726, 12.049], [2.95, 8.216, 5.217], [6.304, 0.445, 14.281], [3.954, 6.67, 8.642], [8.512, 1.778, 12.127], [1.888, 10.461, 13.768], [7.539, 0.433, 5.171], [5.524, 9.154, 5.142], [1.324, 7.317, 11.549], [8.316, 4.594, 7.583], [6.217, 9.838, 10.585], [4.426, 3.384, 8.465], [2.402, 9.116, 12.947], [7.254, 4.357, 8.798], [1.351, 3.441, 12.861], [0.412, 2.685, 6.482], [1.203, 8.597, 7.129], [1.874, 0.763, 8.107], [1.94, 2.366, 6.066], [7.343, 5.636, 9.808], [8.141, 5.828, 11.224], [10.326, 4.081, 5.917], [7.068, 9.426, 5.612], [8.041, 10.284, 8.212], [0.317, 2.795, 8.111], [6.713, 9.534, 12.08], [1.851, 2.27, 11.899], [9.375, 7.399, 7.163], [2.1, 6.208, 6.712], [9.219, 7.242, 5.545], [4.06, 9.236, 5.872], [2.875, 1.327, 6.917], [1.217, 0.858, 12.525], [3.12, 4.274, 8.137], [8.546, 5.795, 5.22], [7.638, 2.899, 11.461], [5.219, 3.169, 15.564], [1.636, 7.568, 5.939], [5.599, 8.625, 9.719], [5.764, 4.244, 8.112], [7.534, 3.088, 9.822], [4.827, 2.079, 11.24], [8.265, 1.59, 6.048], [4.217, 8.249, 8.949], [0.49, 6.78, 10.272], [4.5, 3.042, 10.016], [7.617, 10.187, 9.781], [0.289, 7.352, 5.012], [3.415, 0.221, 5.873], [9.742, 5.964, 10.867], [3.154, 8.625, 10.196], [9.588, 9.929, 7.876], [8.158, 4.357, 12.032], [5.189, 0.595, 10.675], [0.636, 10.235, 14.828], [7.849, 1.303, 7.627], [10.303, 8.498, 7.926], [2.657, 5.803, 8.186], [1.447, 5.959, 9.266], [7.112, 9.356, 7.244], [8.732, 4.411, 6.039], [4.313, 8.902, 7.423], [8.168, 8.371, 5.011], [0.871, 1.623, 9.125], [1.743, 2.396, 10.305], [10.421, 8.09, 9.489], [4.19, 2.051, 7.563], [7.878, 3.098, 5.546], [7.967, 9.764, 17.656], [10.477, 6.6, 14.237], [0.889, 5.838, 19.317], [2.289, 0.487, 17.236], [0.884, 4.272, 22.988], [6.641, 0.989, 17.055], [4.385, 4.273, 22.988], [0.884, 9.522, 22.989], [9.636, 1.863, 20.979], [4.414, 1.057, 19.181], [2.922, 3.502, 17.791], [7.885, 9.52, 22.988], [8.926, 7.373, 15.09], [4.42, 4.774, 16.952], [6.043, 7.336, 18.735], [4.386, 9.521, 22.988], [2.72, 7.214, 18.867], [6.136, 9.838, 21.169], [6.133, 1.865, 20.979], [9.636, 9.838, 21.168], [7.74, 5.897, 15.065], [3.047, 0.736, 14.557], [1.069, 4.686, 17.398], [2.634, 8.371, 22.559], [4.382, 7.081, 22.926], [0.445, 2.869, 17.961], [9.636, 3.121, 22.561], [7.999, 8.412, 19.075], [4.386, 5.706, 21.458], [7.887, 4.272, 22.989], [7.888, 7.08, 22.929], [4.386, 1.831, 22.935], [9.616, 7.076, 18.792], [2.635, 4.59, 21.17], [6.375, 8.761, 17.132], [2.634, 6.036, 17.183], [9.636, 4.585, 21.166], [6.136, 3.121, 22.562], [9.636, 8.37, 22.56], [7.88, 0.538, 19.325], [0.885, 7.079, 22.932], [4.387, 0.459, 21.463], [2.629, 7.117, 20.975], [4.364, 5.986, 19.338], [0.886, 1.83, 22.934], [4.219, 8.447, 18.494], [6.763, 2.033, 15.331], [0.903, 9.56, 16.895], [2.637, 1.868, 20.98], [9.692, 0.48, 17.253], [9.621, 1.75, 18.915], [2.635, 3.123, 22.563], [0.9, 0.748, 19.437], [2.384, 8.538, 16.028], [2.566, 1.762, 18.757], [6.136, 4.589, 21.17], [6.136, 7.114, 20.977], [6.309, 2.042, 18.865], [7.892, 5.961, 19.242], [9.411, 8.408, 16.85], [0.953, 8.342, 18.526], [7.886, 0.456, 21.461], [0.885, 5.708, 21.459], [9.842, 5.798, 17.196], [1.077, 4.049, 15.515], [7.885, 1.83, 22.931], [0.887, 0.458, 21.462], [8.519, 2.917, 15.318], [7.888, 5.705, 21.459], [9.638, 7.114, 20.977], [6.135, 8.371, 22.558], [2.636, 9.842, 21.171], [7.519, 6.85, 12.234], [3.752, 7.012, 12.46], [8.131, 3.015, 18.671], [0.054, 1.951, 15.69], [5.677, 3.642, 18.067], [9.82, 4.42, 13.791], [2.29, 6.744, 14.508], [3.187, 3.105, 14.416], [3.971, 5.286, 14.972], [5.474, 8.517, 14.342], [5.794, 6.356, 13.672], [9.468, 10.425, 11.605], [7.749, 4.749, 17.224], [5.859, 6.14, 17.168], [4.404, 9.758, 16.279], [8.132, 9.001, 14.196], [3.512, 2.146, 12.2]]}, "structure_after_r2SCAN": {"cell_angstrom": [10.5, 10.5, 28.0], "elements": "Si O Si O O O O O O Si O O O O Si Si O Si O Si O O O O Si O Si Si O O Si O O Si Si Si O O O Si O Si O O O Si Si Si Si O O O O O O O O O O O Si Si O O Si O O Si O O O O Hf O O O O O O O O O O O Hf Hf Hf O Hf O O O O O Hf Hf O O Hf O Hf O O O Hf O O O O Hf Hf O O Hf O O O O Hf Hf O O Hf Hf O O Hf O O Hf O O O Hf Hf O O O Hf O Hf O Hf O O O O Ca O Ca La Ca O O Ca Ca Ca O La O O", "tags": "11101010110010101110000110000110000010011010110111100110111000100001110011112122211211121222111221212222121122212221211121121112211112211221222211111111111111111", "positions_angstrom": [[6.865, 9.3, 13.575], [10.297, 0.811, 9.94], [2.973, 7.915, 11.546], [9.895, 1.526, 5.94], [6.05, 2.732, 12.046], [2.95, 8.216, 5.217], [6.43, 0.254, 14.157], [3.954, 6.67, 8.642], [8.39, 1.848, 12.313], [2.3, 10.292, 13.541], [7.539, 0.433, 5.171], [5.524, 9.154, 5.142], [1.401, 7.422, 11.438], [8.316, 4.594, 7.583], [6.241, 9.816, 10.535], [4.426, 3.384, 8.465], [2.914, 8.943, 12.86], [7.258, 4.354, 8.791], [1.071, 2.936, 12.859], [0.412, 2.685, 6.482], [1.203, 8.597, 7.129], [1.874, 0.763, 8.107], [1.94, 2.366, 6.066], [7.412, 5.646, 9.773], [8.259, 5.857, 11.15], [10.326, 4.081, 5.917], [7.068, 9.426, 5.612], [8.041, 10.284, 8.212], [0.317, 2.795, 8.111], [6.878, 9.481, 11.951], [1.88, 2.054, 11.824], [9.375, 7.399, 7.163], [2.1, 6.208, 6.712], [9.219, 7.242, 5.545], [4.06, 9.236, 5.872], [2.875, 1.327, 6.917], [1.516, 0.497, 12.251], [3.12, 4.274, 8.137], [8.546, 5.795, 5.22], [7.594, 2.954, 11.481], [6.14, 3.241, 14.953], [1.636, 7.568, 5.939], [5.671, 8.6, 9.654], [5.764, 4.244, 8.112], [7.545, 3.084, 9.844], [4.834, 2.053, 11.209], [8.265, 1.59, 6.048], [4.272, 8.236, 8.909], [0.538, 6.785, 10.25], [4.563, 3.015, 9.988], [7.621, 10.256, 9.762], [0.289, 7.352, 5.012], [3.415, 0.221, 5.873], [9.879, 5.844, 10.857], [3.226, 8.668, 10.103], [9.588, 9.929, 7.876], [8.098, 4.421, 12.022], [5.19, 0.55, 10.702], [1.128, 10.015, 14.648], [7.849, 1.303, 7.627], [10.303, 8.498, 7.926], [2.657, 5.803, 8.186], [1.449, 5.946, 9.238], [7.112, 9.356, 7.244], [8.732, 4.411, 6.039], [4.313, 8.902, 7.423], [8.168, 8.371, 5.011], [0.863, 1.62, 9.115], [1.808, 2.348, 10.248], [10.376, 8.06, 9.482], [4.19, 2.051, 7.563], [7.878, 3.098, 5.546], [8.498, 9.812, 17.124], [11.022, 6.769, 13.883], [1.416, 5.83, 18.784], [2.829, 0.661, 16.694], [1.425, 4.23, 22.41], [7.261, 1.033, 16.507], [4.926, 4.23, 22.41], [1.426, 9.479, 22.41], [10.178, 1.821, 20.401], [4.941, 1.052, 18.535], [3.498, 3.482, 17.149], [8.426, 9.478, 22.41], [9.477, 7.475, 14.72], [4.971, 4.942, 16.762], [6.653, 7.386, 18.223], [4.927, 9.479, 22.41], [3.215, 7.407, 18.276], [6.677, 9.796, 20.59], [6.675, 1.823, 20.401], [10.177, 9.796, 20.59], [8.446, 5.881, 14.651], [3.428, 0.703, 14.207], [1.588, 4.725, 16.954], [3.176, 8.328, 21.981], [4.923, 7.038, 22.348], [1.092, 2.885, 17.561], [10.177, 3.079, 21.983], [8.513, 8.434, 18.575], [4.927, 5.664, 20.88], [8.428, 4.229, 22.411], [8.429, 7.037, 22.351], [4.928, 1.789, 22.357], [10.122, 7.082, 18.279], [3.176, 4.548, 20.592], [6.903, 8.814, 16.665], [3.131, 6.06, 16.773], [10.177, 4.543, 20.588], [6.677, 3.078, 21.984], [10.177, 8.328, 21.981], [8.43, 0.536, 18.783], [1.426, 7.037, 22.354], [4.928, 0.417, 20.885], [3.171, 7.074, 20.396], [4.872, 5.96, 18.7], [1.427, 1.788, 22.356], [4.863, 8.502, 18.214], [7.468, 1.967, 14.615], [1.398, 9.726, 16.784], [3.178, 1.826, 20.402], [10.188, 0.574, 16.706], [10.132, 1.8, 18.352], [3.176, 3.08, 21.985], [1.42, 0.605, 18.793], [2.942, 8.523, 16.214], [3.078, 1.842, 18.224], [6.678, 4.546, 20.592], [6.677, 7.072, 20.398], [6.846, 2.013, 18.279], [8.426, 5.945, 18.716], [9.996, 8.45, 16.48], [1.372, 8.389, 18.324], [8.428, 0.414, 20.883], [1.426, 5.666, 20.88], [10.368, 5.812, 16.683], [1.705, 4.285, 15.037], [8.427, 1.787, 22.352], [1.428, 0.416, 20.884], [9.174, 2.916, 14.983], [8.429, 5.663, 20.881], [10.18, 7.071, 20.398], [6.676, 8.329, 21.98], [3.178, 9.8, 20.593], [7.816, 6.996, 12.117], [3.886, 6.746, 12.125], [8.653, 3.032, 18.186], [0.704, 1.996, 15.086], [6.18, 3.658, 17.652], [10.194, 4.591, 13.576], [2.831, 6.749, 14.381], [3.84, 3.079, 14.332], [4.505, 5.231, 14.749], [5.805, 8.256, 14.164], [6.347, 6.094, 13.688], [9.406, 10.392, 11.605], [8.271, 4.671, 16.668], [6.519, 6.205, 16.627], [4.91, 9.916, 16.029], [8.469, 9.109, 13.948], [3.519, 2.234, 12.134]]}, "run_times": ["melt and quench of 2 cells with the learned potential PET-MAD, 64 runs (161 atoms): 1,942 to 5,912 s each on 4 vCPUs (AMD EPYC, Intel Xeon).", "r²SCAN relaxation, 128 runs (161 atoms): 113 to 760 s each on 16 vCPUs (AMD EPYC, Intel Xeon).", "HSE06 single point, 4 runs (161 atoms): 579 to 783 s each on 16 vCPUs (AMD EPYC, Intel Xeon)."]}